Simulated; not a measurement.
{"formula": "KGaF4", "space_group": "Cmcm", "property": "orbital make-up of the electronic states", "method": {"name": "r²SCAN, with Löwdin's projections of the states", "program": "our DFT code", "known_error": "In our tests on 61 crystals, our DFT code and VASP agreed within 0.05 eV on a centre and 1 point on a share nine times in ten, but another choice of orbitals often changes a share by 10 to 60% of itself, and typically moves a centre by 0.1 eV, or by 0.3 for an early metal's d and 0.7 for a metal's p."}, "notes": ["Our DFT code projects the states on free atoms' orbitals, made orthogonal by Löwdin's method, and our own script averages over energy, so counts and shares are approximate.", "A shell's centre is the mean energy of the middle 80% of its filled states, over all its element's atoms, and its marks are the means around their 10% and 90% points. Its count includes its share of the bonds, so a formally empty shell has one too.", "What a shell has below the lowest energy that is counted, as in the 2s bands of N, O and F, is left out, so its count can be short.", "Energies are from the valence-band top, and states are counted down to −12 eV, or −17 for K 3p and Ga 4s. A shell may have gaps between its marks, so its centre is a mean and needn't be a level. Weight in a distant band can pull a mark far out, and the centre too.", "The shares of the highest filled and the lowest empty state are means over any states that are degenerate with them. Those within 0.3 eV can differ, since a flatter band nearby can outweigh that state.", "The remaining notes are on the crystal's structure and ground state.", "The gap of a halide in r²SCAN is typically 25 to 35% too narrow, by our tests."], "caution": "Some of these results are doubtful; see the notes after them.", "structure": {"cell": {"a": 3.873, "b": 12.07, "c": 7.532}, "sites": [["K", "4c", 0, 0.2718, 0.25], ["Ga", "4a", 0, 0, 0], ["F", "4b", 0, 0.5, 0], ["F", "4c", 0, 0.0368, 0.25], ["F", "8f", 0, 0.1485, 0.548]], "relaxed_in": "r²SCAN", "starting_structure": "a calculated one from the Open Quantum Materials Database"}, "values": {"filled_shells": {"K 3p": {"electrons_per_atom": 6.0, "centre_eV": -8.85, "lower_mark_eV": -8.9, "upper_mark_eV": -8.8}, "Ga 4s": {"electrons_per_atom": 0.4, "centre_eV": -5.01, "lower_mark_eV": -5.9, "upper_mark_eV": -2.9}, "Ga 4p": {"electrons_per_atom": 0.6, "centre_eV": -2.9, "lower_mark_eV": -4.8, "upper_mark_eV": -1.5}, "F 2p": {"electrons_per_atom": 5.7, "centre_eV": -1.28, "lower_mark_eV": -3.7, "upper_mark_eV": -0.3}}, "shares_within_0.3_eV_of_the_valence_band_top_percent": {"F 2p": 99, "the rest": 1}, "shares_within_0.3_eV_of_the_conduction_band_bottom_percent": {"Ga 4s": 37, "F 2p": 10, "Ga 4p": 1, "the rest": 52}, "shares_of_the_highest_filled_state_percent": {"F 2p": 99, "the rest": 1}, "shares_of_the_lowest_empty_state_percent": {"Ga 4s": 36, "F 2p": 8, "the rest": 56}}, "ground_state": {"method": "r²SCAN", "program": "our DFT code", "energy_above_hull_meV_per_atom": 0, "magnetic_order": "none"}, "notes_on_the_results": {"notes": ["The highest energy at which K 3p holds most of the states is −8.74 eV, and the next band begins 2.60 eV above that.", "The rest of the states lies in shells that aren't named, such as most elements' outer s, or in no orbital, as between the atoms. At the conduction-band bottom it is so large that the named shells are a poor description. Most metals' empty p shells aren't projected on, so their neighbours' counts and shares take in part of that weight."]}, "run_times": {"this_property": ["Our DFT code, r²SCAN single point with density of states (12 atoms, 196 k-points, 1,800-point k-mesh for the density of states): 11 s on 16 vCPUs (AMD EPYC)."]}}